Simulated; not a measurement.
{"formula": "FeNi5", "space_group": "Cmmm", "property": "magnetic ground state among collinear orders", "method": {"name": "r²SCAN", "program": "dft", "known_error": "On metals of V to Ni other than oxides and halides in our tests, it told rightly whether a magnet has a net moment or is an antiferromagnet in 82 of 96, made strong magnets' net moments 14% too large on average, and gave moments to 13 of 22 that have no magnetic order. Its competing phases and elements may have used one too. Put on one zero, their energies agreed within 0.13 meV per atom in nine of ten, but about one magnetic run in fifty ended in another state."}, "notes": ["The moments are spins alone, and a site's is that within a sphere whose radius is about 0.4 of its atom's shortest bond.", "A label such as Ni1 counts that element's sites, in the structure's order.", "Moments that are too large can reverse the polarisation's sign, as they do in iron.", "r²SCAN puts the magnetic metals Cr, Fe and Co too low in energy beside many of their compounds, so one that has been made can seem unstable, most of all where that element is among its competing phases.", "In our tests r²SCAN made most magnetic metals' net moments too large, a few by over half. A weak moment can be several times too large, and even a large one may not be real."], "caution": "Some of these results are doubtful; see the notes after them.", "structure": {"cell": {"a": 3.505, "b": 10.454, "c": 3.514}, "sites": [["Fe", "2a", 0, 0, 0], ["Ni", "2c", 0.5, 0, 0.5], ["Ni", "4i", 0, 0.335, 0], ["Ni", "4j", 0, 0.1676, 0.5]], "relaxed_in": "r²SCAN", "starting_structure": "a calculated one from the Alexandria database"}, "values": {"magnetic_order": "ferromagnetic", "kind_of_order_is_decided_in_this_method": true, "net_moment_μB_per_formula_unit": 6.64, "magnetisation_T": 1.2, "site_moments_μB": {"Fe": 3.14, "Ni1": 0.81, "Ni2": 0.79, "Ni3": 0.78}, "spin_polarisation_at_fermi_level_percent": -55, "list_of_orders": [{"order": "parallel spins", "energy_meV_per_magnetic_atom": 0}, {"order": "spins opposed in none of the Fe–Fe pairs at 3.51 Å and half at 5.51 Å", "energy_meV_per_magnetic_atom": 26}, {"order": "spins opposed in none of the Fe–Fe pairs at 3.51 Å and all at 5.51 Å", "energy_meV_per_magnetic_atom": 57}, {"order": "spins opposed in half of the Fe–Fe pairs at 3.51 Å and none at 5.51 Å", "energy_meV_per_magnetic_atom": 86}, {"order": "spins opposed in all of the Fe–Fe pairs at 3.51 Å and half at 5.51 Å", "energy_meV_per_magnetic_atom": 108}]}, "ground_state": {"method": "r²SCAN", "program": "dft", "energy_above_hull_meV_per_atom": 3}, "notes_on_the_results": {"notes": ["By their coarse meshes of k-points, the list's energies can be several meV off.", "The polarisation is averaged over about 0.1 eV, and is negative since it favours the minority spin.", "This is the lowest state found from nine collinear starts. The list's distances and energies, per Fe or Ni atom, are from rougher runs with fewer k-points, on the structure relaxed from parallel spins. With the two compared states relaxed and with the full k-points, the best other state of short period lies 56 meV per Fe or Ni atom higher. An order that turns over less often, as with two layers up and two down, lies closer to parallel spins, at +26 meV per Fe or Ni atom in the rougher runs, but isn't counted as the best other state. The list leaves out further states, from +87 up."]}}